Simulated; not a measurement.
{"formula": "MnScAlS4", "space_group": "Imma", "property": "phonon spectrum", "method": {"name": "harmonic phonons by finite displacements in r²SCAN", "program": "The DFT code for the forces and phonopy 4.13 for the interpolation, with our own scripts for the force constants and sums", "known_error": "In our tests of r²SCAN on magnetic insulators, mostly with a U, the highest optical frequency at Γ, without any longitudinal shift, was typically 1% from the measured one and at worst 35% (17 crystals), and the entropy, which lacks the spins' part, up to 22% too low (4)."}, "notes": ["The force constants are from frozen waves at 5 distinct wavevectors, on a superlattice that is at least 14 Å across.", "The LO–TO splitting is from Born charges and ε∞ found by perturbation theory with PBEsol+U, on the crystal as relaxed in PBEsol+U, with a U of 3.9 eV on Mn, so the longitudinal modes and the highest frequency are less sure than the rest.", "The optical frequencies at Γ are without the shift of the longitudinal modes.", "The sums over the modes are given whether or not the crystal survives to each temperature, and leave out anharmonicity, thermal expansion and the spins' part.", "An instability between the calculated wavevectors could be missed, as could a weak one to a uniform strain.", "The Debye temperature is that of a Debye spectrum with the same mean frequency, and can lie far from the usual one, which rests on the sound waves.", "The dispersion's lines are in the reciprocal axes of the conventional cell, and run from Γ up to the wave that doubles the primitive cell. A point with * is interpolated, which is least sure for the lowest branches, and can make a real mode imaginary. At ζ = 0 the longitudinal modes have their shift for that direction.", "Wavevectors q are in the reciprocal axes of the conventional cell.", "The remaining notes are on the crystal's structure and ground state.", "r²SCAN can choose the wrong magnetic order, or give one to a crystal that really has none."], "caution": "The crystal's structure or ground state is in some doubt; see the notes after the results.", "structure": {"cell": {"a": 7.296, "b": 7.363, "c": 10.388}, "sites": [["Mn", "4c", 0.25, 0.25, 0.25], ["Sc", "4a", 0, 0, 0], ["Al", "4e", 0, 0.25, 0.6325], ["S", "8h", 0, 0.0068, 0.2471], ["S", "8i", 0.2477, 0.25, 0.0001]], "relaxed_in": "r²SCAN", "starting_structure": "a calculated one from the Alexandria database"}, "values": {"has_imaginary_modes": false, "highest_frequency_cm-1": 463, "optical_frequencies_at_gamma_cm-1": [81, 87, 95, 97, 108, 123, 124, 130, 160, 161, 161, 172, 201, 201, 205, 206, 209, 209, 210, 215, 230, 238, 239, 263, 272, 275, 276, 293, 306, 317, 320, 363, 375, 380, 386, 389, 396, 405, 415], "highest_longitudinal_frequency_at_gamma_cm-1": 459, "frequencies_at_zone_boundary_cm-1": {"q = (1/2, 0, 1/2)": [69, 70, 79, 83, 89, 97, 111, 120, 130, 136, 160, 171, 175, 175, 180, 195, 196, 201, 209, 211, 213, 220, 234, 236, 243, 251, 258, 261, 270, 274, 275, 292, 306, 307, 359, 372, 384, 397, 403, 407, 411, 445], "q = (0, 1/2, 1/2)": [70, 74, 81, 89, 92, 92, 98, 117, 123, 142, 161, 178, 178, 184, 186, 187, 197, 206, 211, 217, 220, 222, 224, 231, 250, 259, 265, 266, 271, 273, 282, 283, 301, 309, 368, 368, 374, 385, 392, 393, 426, 463], "q = (0, 0, 1)": [79, 92, 93, 97, 101, 108, 115, 123, 132, 137, 139, 154, 170, 186, 198, 200, 204, 211, 211, 212, 214, 222, 237, 238, 242, 246, 251, 257, 265, 267, 280, 285, 316, 318, 363, 364, 366, 375, 398, 413, 429, 445], "q = (1/2, 1/2, 0)": [86, 86, 89, 89, 109, 109, 115, 115, 144, 144, 159, 159, 169, 169, 198, 198, 206, 206, 217, 217, 225, 225, 230, 230, 240, 240, 251, 251, 267, 267, 298, 298, 303, 303, 369, 369, 379, 379, 386, 386, 444, 444]}, "dispersion_cm-1": {"(ζ, 0, 0)": {"ζ = 0": [0, 0, 0, 81, 87, 95, 97, 109, 123, 124, 130, 160, 161, 161, 172, 201, 201, 206, 206, 209, 209, 210, 230, 238, 238, 239, 263, 272, 275, 276, 293, 306, 317, 327, 375, 380, 386, 389, 396, 405, 415, 437], "ζ = 1/2*": [68, 83, 88, 93, 93, 94, 112, 120, 120, 139, 150, 160, 175, 181, 182, 184, 209, 211, 212, 213, 216, 219, 222, 228, 235, 249, 256, 257, 272, 287, 287, 294, 296, 305, 360, 381, 382, 399, 401, 405, 413, 438], "ζ = 1": [79, 92, 93, 97, 101, 108, 115, 123, 132, 137, 139, 154, 170, 186, 198, 200, 204, 211, 211, 212, 214, 222, 237, 238, 242, 246, 251, 257, 265, 267, 280, 285, 316, 318, 363, 364, 366, 375, 398, 413, 429, 445]}, "(0, ζ, 0)": {"ζ = 0": [0, 0, 0, 81, 87, 95, 97, 108, 123, 124, 130, 160, 161, 161, 172, 201, 205, 206, 209, 209, 210, 214, 215, 230, 239, 263, 272, 275, 276, 292, 293, 306, 317, 320, 363, 375, 380, 386, 389, 396, 415, 459], "ζ = 1/2*": [66, 83, 85, 93, 98, 103, 104, 111, 130, 138, 149, 161, 173, 178, 179, 208, 211, 211, 212, 212, 217, 224, 229, 231, 248, 250, 259, 261, 275, 275, 278, 287, 303, 320, 365, 369, 369, 382, 391, 399, 429, 457], "ζ = 1": [79, 92, 93, 97, 101, 108, 115, 123, 132, 137, 139, 154, 170, 186, 198, 200, 204, 211, 211, 212, 214, 222, 237, 238, 242, 246, 251, 257, 265, 267, 280, 285, 316, 318, 363, 364, 366, 375, 398, 413, 429, 445]}, "(0, 0, ζ)": {"ζ = 0": [0, 0, 0, 81, 87, 95, 97, 108, 123, 124, 131, 160, 161, 161, 172, 201, 205, 206, 209, 209, 210, 215, 221, 230, 238, 244, 263, 275, 276, 288, 293, 306, 320, 328, 363, 377, 380, 386, 396, 405, 415, 450], "ζ = 1/2*": [54, 55, 84, 90, 92, 100, 103, 116, 124, 126, 132, 157, 171, 183, 185, 197, 199, 204, 206, 210, 216, 217, 233, 237, 240, 252, 257, 264, 269, 271, 285, 303, 309, 319, 367, 370, 372, 388, 403, 410, 412, 451], "ζ = 1": [79, 92, 93, 97, 101, 108, 115, 123, 132, 137, 139, 154, 170, 186, 198, 200, 204, 211, 211, 212, 214, 222, 237, 238, 242, 246, 251, 257, 265, 267, 280, 285, 316, 318, 363, 364, 366, 375, 398, 413, 429, 445]}}, "density_of_states": {"bin_width_cm-1": 25, "percent_of_modes": [0, 0, 2, 10, 8, 5, 6, 8, 13, 9, 9, 6, 4, 0, 5, 8, 3, 3, 1]}, "mean_frequency_cm-1": 231, "mean_frequency_by_element_cm-1": {"Mn": 133, "Sc": 207, "Al": 307, "S": 243}, "debye_temperature_of_the_mean_frequency_K": 443, "widest_gap_cm-1": 30, "branch_groups": [{"branches": 34, "range_cm-1": [0, 328], "kinetic_energy_percent": {"S": 58, "Mn": 18, "Sc": 17}}, {"branches": 8, "range_cm-1": [358, 463], "kinetic_energy_percent": {"S": 54, "Al": 41}}], "zero_point_energy_meV_per_atom": 42.9, "vibrational_free_energy_meV_per_atom": {"50 K": 43, "100 K": 40, "200 K": 27, "298 K": 4, "600 K": -107, "1000 K": -313}, "vibrational_entropy_J_per_K_mol_atoms": {"50 K": 1.8, "100 K": 7.2, "200 K": 18.2, "298 K": 26.6, "600 K": 42.9, "1000 K": 55.4}, "isochoric_heat_capacity_J_per_K_mol_atoms": {"50 K": 4.3, "100 K": 11.8, "200 K": 19.5, "298 K": 22.2, "600 K": 24.2, "1000 K": 24.7}, "isochoric_specific_heat_at_298_K_J_per_g_K": 0.609, "mean_on_site_force_constant_N_per_m": {"Mn": 69, "Sc": 136, "Al": 171, "S": 127}, "rms_displacement_along_one_axis_at_298_K_Å": {"Mn": 0.112, "Sc": 0.091, "Al": 0.085, "S": 0.089}, "rms_displacement_along_one_axis_at_0_K_Å": {"Mn": 0.053, "Sc": 0.048, "Al": 0.051, "S": 0.051}, "rms_displacement_by_axis_at_298_K_Å": {"Mn": {"a": 0.109, "b": 0.113, "c": 0.114}, "Sc": {"a": 0.095, "b": 0.085, "c": 0.094}, "Al": {"a": 0.086, "b": 0.084, "c": 0.085}, "S": {"a": 0.089, "b": 0.088, "c": 0.089}}}, "ground_state": {"method": "r²SCAN", "program": "dft", "energy_above_hull_meV_per_atom": 42, "magnetic_order": "antiferromagnetic"}, "notes_on_the_results": {"notes": ["The zone's boundary is listed only where a wave doubles the cell. The softest mode there has 46% of its kinetic energy on S, 29% on Mn and 23% on Sc. Mn moves furthest.", "The forces are those of its calculated antiferromagnetic order at 0 K.", "The remaining notes are on the crystal's structure and ground state.", "Without a U, the gap in r²SCAN of a compound with moments on an open d shell can be several times too narrow."]}, "run_times": {"this_property": ["r²SCAN single point, 65 runs (spin-polarised): from 44 s (28 atoms, 108 k-points) to 3.3 min (56 atoms, 54 k-points) on 16 vCPUs, summing to 2.3 h.", "PBEsol+U single point, 2 runs (28 atoms, 24 k-points, spin-polarised): 29 to 30 s each on 4 vCPUs (AMD EPYC).", "PBEsol+U single point, 2 runs (28 atoms, spin-polarised): 17 s (72 k-points) and 20 s (128 k-points) on 16 vCPUs (AMD EPYC).", "PBEsol+U search for the lowest filling of the orbitals (28 atoms, 4 k-points, spin-polarised, light settings): 11 s on 4 vCPUs (AMD EPYC).", "PBEsol+U relaxation (28 atoms, 36 k-points, spin-polarised, 5 steps): 22 s on 16 vCPUs (AMD EPYC).", "PBEsol+U single point with band energies, 2 runs (28 atoms, 72 k-points, spin-polarised): 16 s (bands at 4 k-points) and 42 s (bands at 70 k-points) on 16 vCPUs (AMD EPYC).", "PBEsol+U DFPT permittivity and Born charges with their ground state (28 atoms, 72 k-points, further k-points of its own for the field's response, spin-polarised): 6.0 min on 16 vCPUs (AMD EPYC).", "phonopy, phonon spectrum and thermal properties from given force constants (14 atoms): 4 s on 4 vCPUs (AMD EPYC).", "phonopy, phonon density of states from given force constants (14 atoms): 3 s on 4 vCPUs (AMD EPYC).", "phonopy, phonon dispersion from given force constants (14 atoms): 1 s on 4 vCPUs (AMD EPYC).", "Together these used 40 vCPU-hours."]}}